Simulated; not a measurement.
{"formula": "Y2TeO6", "space_group": "P2_12_12_1", "property": "Seebeck coefficient against doping and temperature", "of": {"carriers": "electrons"}, "method": {"name": "Boltzmann equation at a constant relaxation time, on r²SCAN's bands with spin–orbit coupling", "program": "The DFT code and BoltzTraP2 26.3.1", "known_error": "In our only tests with gaps over 1 eV in r²SCAN, on three oxides and TiCoSb, whose gaps reach 2.2 eV, it fell short of all 14 measured coefficients, typically by a third. Our checks add no k-points between the lines that a note describes, so a value can occasionally be off by several times what they show, above all where many bands cross near an edge, as in a supercell."}, "notes": ["Each mass is that of one parabolic band with as many electrons and the same conductivity or Seebeck coefficient.", "The values without an axis are for grains of all orientations side by side.", "While one sign of carrier conducts, the coefficient depends on how the relaxation time changes with energy, and not on its length. The second set of values has scattering in proportion to the density of states, which in doped crystals missed measurements by more, nearly always falling short, and sometimes had the wrong sign.", "The highest power factor is sought among the dopings of 10¹⁷ to 10²¹ per cm³ that give the coefficient the carriers' own sign, and leave the Fermi level within 0.5 eV of the gap.", "Doping only moves the Fermi level in the static crystal's bands, which is crude at 10²¹ per cm³. Phonon drag and polarons are left out, and whether the crystal can be so doped or so heated isn't calculated.", "The remaining notes are on the crystal's structure and ground state.", "The gap in r²SCAN is typically 20 to 30% too narrow, by our tests."], "caution": "The crystal's structure or ground state is in some doubt; see the notes after the results.", "structure": {"cell": {"a": 5.264, "b": 9.074, "c": 9.944}, "sites": [["Y", "4a", 0.02, 0.1037, 0.4619], ["Y", "4a", 0.0381, 0.2173, 0.8649], ["Te", "4a", 0.0386, 0.4949, 0.352], ["O", "4a", 0.0858, 0.8452, 0.0289], ["O", "4a", 0.1676, 0.9482, 0.2985], ["O", "4a", 0.1824, 0.6402, 0.8214], ["O", "4a", 0.1874, 0.6402, 0.2386], ["O", "4a", 0.2321, 0.1139, 0.0701], ["O", "4a", 0.2428, 0.5853, 0.4944]], "relaxed_in": "r²SCAN", "starting_structure": "a measured one from the Crystallography Open Database"}, "values": {"net_doping_per_cm3": [1e+18, 1e+19, 1e+20, 1e+21], "seebeck_coefficient_microvolt_per_K": {"300 K": [-429, -236, -83, -12], "600 K": [-521, -325, -146, -27], "900 K": [-577, -380, -192, -46]}, "seebeck_coefficient_with_scattering_by_density_of_states_microvolt_per_K": {"300 K": [-380, -190, -46, 26], "600 K": [-465, -269, -93, 32], "900 K": [-516, -318, -131, 22]}, "seebeck_coefficient_by_axis_microvolt_per_K": {"a": {"300 K": [-430, -238, -85, -20], "600 K": [-525, -329, -151, -37], "900 K": [-582, -385, -198, -54]}, "b": {"300 K": [-428, -236, -81, -8], "600 K": [-520, -324, -146, -26], "900 K": [-576, -379, -192, -49]}, "c": {"300 K": [-428, -235, -82, null], "600 K": [-518, -322, -143, null], "900 K": [-571, -374, -185, -30]}}, "conductivity_over_relaxation_time_1e18_per_ohm_m_s": {"300 K": [0.044, 0.43, 3.9, 21], "600 K": [0.039, 0.39, 3.6, 19], "900 K": [0.034, 0.34, 3.1, 16]}, "conductivity_over_relaxation_time_by_axis_1e18_per_ohm_m_s": {"a": {"300 K": [0.046, 0.46, 4.2, 25], "600 K": [0.042, 0.42, 3.9, 23], "900 K": [0.037, 0.37, 3.4, 19]}, "b": {"300 K": [0.044, 0.43, 3.9, 21], "600 K": [0.039, 0.39, 3.6, 19], "900 K": [0.034, 0.33, 3.1, 16]}, "c": {"300 K": [0.042, 0.41, 3.7, null], "600 K": [0.037, 0.37, 3.3, null], "900 K": [0.031, 0.31, 2.8, 13]}}, "fermi_level_above_the_conduction_band_bottom_eV": {"300 K": [-0.06, 0.0, 0.12, 0.42], "600 K": [-0.19, -0.06, 0.09, 0.39], "900 K": [-0.34, -0.16, 0.05, 0.36]}, "conductivity_mass_in_electron_masses": {"300 K": [0.64, 0.65, 0.72, 1.3], "600 K": [0.71, 0.72, 0.78, 1.5], "900 K": [0.83, 0.84, 0.91, 1.7]}, "seebeck_mass_in_electron_masses": {"300 K": [0.6, 0.61, 0.62, 0.41], "600 K": [0.62, 0.62, 0.64, 0.45], "900 K": [0.64, 0.64, 0.64, 0.51]}, "highest_power_factor_over_relaxation_time_1e10_W_per_m_K2_s": {"300 K": 3.0, "600 K": 7.7, "900 K": 12}, "doping_at_that_power_factor_per_cm3": {"300 K": 4e+19, "600 K": 1e+20, "900 K": 1e+20}, "seebeck_coefficient_at_that_power_factor_microvolt_per_K": {"300 K": -137, "600 K": -146, "900 K": -164}, "gap_of_these_bands_eV": 4.13}, "ground_state": {"method": "r²SCAN", "program": "dft", "energy_above_hull_meV_per_atom": 0, "magnetic_order": "none"}, "notes_on_the_results": {"notes": ["The bands have a gap of 4.13 eV, against a gap of 4.12 eV without spin–orbit coupling.", "Within 0.3 eV of their bottom, the conduction bands have minima at Γ (one valley).", "The sums count the calculated bands' states within 1.2 eV of the band edges, with BoltzTraP2's limit on the Fermi function's argument (fd._FD_XMAX) set to 60. For the second set, our script finds the mean squared velocity at each energy in bins of 0.005 meV, on up to eight randomly shifted k-meshes.", "BoltzTraP2 interpolated the bands from 160 k-points that symmetry leaves distinct, and misses further points near the edges by about 1 meV. The crystal's lattice planes lie up to 9.9 Å apart, so each k-point near a band edge was put on a line of 12 across the zone, at right angles to those planes. As a check, the sums were repeated with lines of half as many, and with a Fourier series that is smoother from one line to the next, each time with other random shifts. That changes the given tables of Seebeck coefficients and conductivities by 5% or less, with a coefficient's size taken as at least 86 μV/K and at most 500. Any that it changes by over 5%, or doesn't give, is null, as is an axis's coefficient wherever its conductivity is. So is any mass or power factor that rests on one, or itself changes by over 10%, or whose best doping isn't settled.", "The remaining notes are on the crystal's structure and ground state.", "Learned potentials relaxed some other structures of this formula and put them higher, and DFT didn't calculate them, so one may still be lower."]}, "run_times": {"this_property": ["r²SCAN+SOC single point with band energies, 3 runs (36 atoms, 24 k-points): from 38 s (bands at 4 k-points) to 1.9 min (bands at 57 k-points) on 16 vCPUs (AMD EPYC), summing to 3.5 min.", "r²SCAN+SOC single point with band energies (36 atoms, 24 k-points, bands at 117 k-points): 3.7 min on 16 vCPUs (Intel Xeon).", "BoltzTraP2, band interpolation and Boltzmann transport, 3 runs (36 atoms, 58 bands): from 30 s to 48 s (both of those: 160 irreducible k-points) on 4 vCPUs (AMD EPYC), summing to 2.1 min.", "BoltzTraP2, band interpolation and search for valleys (36 atoms, 58 bands, 49 irreducible k-points): 2 s on 4 vCPUs (Intel Xeon).", "Together these used 2.0 vCPU-hours."]}}